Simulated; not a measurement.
{"material": "amorphous SiO₂/largely crystalline HfO₂ with an oxide layer of 75% Na and 25% Ta", "family": "dipole layers between amorphous silica and largely crystalline hafnia", "design": {"dopant": "Na", "codopant": "Ta", "share": 25}, "added_cations_1e14_per_cm2": {"Na": 5.44, "Ta": 1.81}, "method": "Learned potentials made this structure. NEP89 quenched the two films, and PET-MAD relaxed them, and then, with every mass set to 25 u, melted the middle of the stack at 5000 K, held it at 3200 K for 4.5 ps, cooled it to 1400 K in 9 ps and then to 100 K, and relaxed it. r²SCAN at 500 eV (PAW, Γ point, dipole correction) then relaxed it for up to 12 steps, towards 0.12 eV/Å. Atoms tagged 0 stayed where the potentials put them, and those tagged 2 moved as one body. The undoped stacks' and crystalline oxides' values were calculated beforehand in the DFT code, with the same PAW files. A threshold shift is the vacuum step of a blank, which is the same stack with a layer of HfO₂, less this stack's.", "check_against_measurements": "This method missed its check: for six elements, differences between mean shifts were 0.32 V off, where 0.25 was allowed and predicting no change gives 0.44. That supports a large change's direction, and not its size. The other quantities are unchecked. No measured shift was compared for Na.", "limits": "There is no silicon channel, gate metal or fixed charge, and the layer was put at the interface by hand. The potentials have no explicit long-range electrostatics. PET-MAD's energies favour large dipoles more than r²SCAN's do, so it probably exaggerates differences between layers. The slab's free faces can set its gap. The melt's height is fixed by an assumed volume for each oxide, which the added thickness mostly repeats.", "note": "This is one small glass. Its step scatters from glass to glass by 0.6 to 1.2 V, depending on the layer, so only the mean of many is a prediction. A state's shares are as the DFT code divides it among the atoms, and another division would give other shares.", "zero_of_the_shifts": "The blank only adds HfO₂ to HfO₂, which should shift nothing, yet its vacuum step lies 0.26 ± 0.05 V from that of the stack with no layer, for an unknown cause. So the zero of these shifts is unsure by about that much, and those from the blank were mostly more negative than the measured ones.", "threshold_shift_of_all_cells_V": {"mean": -1.334, "standard_error": 0.088, "cells": 127, "mean_from_the_stack_with_no_layer": -1.066}, "r2SCAN": {"vacuum_step_hafnia_less_silica_eV": -0.687, "slab_gap_eV": 3.596, "highest_filled_state_shares": {"O": 0.94, "Si": 0.04, "Hf": 0.0, "Na": 0.02, "Ta": 0.0}, "lowest_empty_state_shares": {"O": 0.39, "Si": 0.01, "Hf": 0.37, "Na": 0.01, "Ta": 0.24}, "threshold_shift_V": -0.872, "largest_force_left_eV_per_angstrom": 0.079, "dopants": {"Na": {"effective_coordination_number": 4.24, "oxygen_bond_angstrom": 2.397, "share_of_its_oxygens_on_Si": 0.52, "share_of_its_oxygens_on_Hf": 0.65}, "Ta": {"effective_coordination_number": 4.59, "oxygen_bond_angstrom": 1.912, "share_of_its_oxygens_on_Si": 0.4, "share_of_its_oxygens_on_Hf": 0.7}}, "Si_O_Si_bridges": 42, "oxygens_on_one_Si": 12, "O_O_bonds": 0}, "structure_from_the_learned_potentials": {"cell_angstrom": [10.5, 10.5, 29.0], "elements": "O O Si O O O O Si Si O O Si O O O Si O O Si Si Si O O Si O O O Si O O Si Si O O O O O Si Si O O O Si Si O O Si O O Si O O O O O O O O O Si O Si Si O O O O Si Si O O Si O Hf O Hf O Hf Hf O O Hf Hf O O O O Hf O O O O O O O Hf O Hf O Hf O Hf O O Hf O O Hf O O O Hf O Hf O O O O O Hf O O O Hf O O O O Hf Hf O Hf Hf Hf O O O Hf O O O O O Hf O Na O O Na Ta O O Ta O Na Na O O Na Na", "tags": "0111010001010011100100100000110011000100101011101110101000011010111101111122111211212222112221121111121221112222222211111211121212211212222112221111111111111111", "positions_angstrom": [[2.293, 9.936, 7.394], [7.8, 0.819, 10.425], [5.762, 8.791, 11.412], [2.93, 5.674, 10.788], [10.026, 10.475, 7.599], [9.91, 5.216, 11.944], [7.614, 9.796, 6.29], [3.198, 8.731, 6.8], [0.568, 2.601, 8.867], [3.632, 3.067, 10.727], [9.346, 1.275, 5.502], [3.219, 2.524, 12.254], [1.461, 1.271, 8.875], [9.196, 4.045, 5.634], [2.25, 3.7, 12.858], [6.631, 6.349, 9.928], [6.546, 9.013, 12.786], [6.15, 9.936, 8.446], [1.002, 10.329, 8.294], [8.351, 4.927, 11.72], [3.392, 6.002, 7.676], [3.493, 7.612, 7.953], [7.49, 5.698, 12.829], [0.441, 7.893, 6.0], [5.853, 1.203, 6.484], [0.282, 7.858, 7.641], [1.754, 5.787, 7.742], [6.083, 5.442, 6.942], [6.699, 7.94, 10.36], [2.734, 1.047, 12.228], [0.398, 6.431, 8.452], [9.341, 2.633, 6.423], [7.993, 5.579, 10.258], [4.658, 2.871, 13.132], [2.081, 8.043, 5.728], [0.166, 2.857, 7.325], [4.703, 9.292, 6.318], [2.945, 4.278, 9.918], [6.062, 10.117, 6.83], [10.09, 9.16, 5.418], [4.201, 5.626, 13.102], [6.029, 2.026, 8.945], [4.196, 6.266, 11.589], [9.2, 10.286, 6.194], [0.926, 9.537, 9.674], [1.451, 3.814, 9.485], [9.466, 1.233, 14.035], [9.614, 5.577, 7.856], [9.615, 1.355, 12.353], [4.654, 4.25, 13.974], [9.794, 2.418, 9.861], [6.267, 6.156, 8.384], [4.385, 7.903, 11.621], [4.55, 5.86, 6.475], [0.306, 0.588, 14.637], [10.116, 6.56, 5.488], [7.469, 5.895, 6.168], [5.995, 3.833, 6.945], [8.076, 2.392, 7.403], [6.369, 0.567, 9.65], [5.427, 10.289, 10.769], [9.087, 5.544, 6.279], [8.83, 1.983, 11.07], [3.85, 4.76, 8.646], [8.132, 0.244, 14.089], [9.861, 8.03, 11.955], [5.486, 5.672, 10.835], [0.114, 6.692, 11.657], [6.465, 2.39, 7.428], [8.033, 3.297, 11.646], [0.425, 6.595, 10.018], [7.09, 9.522, 14.249], [6.35, 4.459, 19.828], [6.355, 3.052, 17.93], [4.573, 0.458, 21.572], [8.065, 1.72, 23.151], [0.63, 7.496, 19.062], [1.165, 5.657, 19.207], [1.063, 9.419, 19.061], [6.311, 2.871, 23.58], [2.47, 6.602, 15.254], [8.159, 5.372, 19.313], [9.811, 4.306, 22.049], [6.193, 9.804, 19.925], [4.572, 5.708, 21.567], [9.818, 0.429, 23.525], [1.062, 0.463, 21.568], [4.567, 6.967, 23.148], [9.819, 9.952, 19.879], [8.067, 4.151, 17.682], [9.821, 8.121, 23.578], [8.068, 8.436, 21.765], [4.57, 8.435, 21.76], [7.576, 1.924, 19.008], [4.876, 1.566, 18.251], [4.566, 1.72, 23.151], [4.798, 9.559, 17.558], [4.51, 5.52, 19.437], [4.897, 4.513, 17.686], [1.303, 0.772, 16.45], [3.016, 6.289, 18.167], [1.063, 1.72, 23.15], [9.908, 4.632, 19.928], [1.062, 3.187, 21.758], [1.064, 6.971, 23.145], [2.892, 9.21, 19.996], [9.038, 2.598, 14.774], [6.493, 8.081, 17.626], [6.322, 0.43, 23.523], [4.565, 3.182, 21.756], [2.814, 5.678, 23.51], [9.818, 9.558, 22.052], [8.061, 5.713, 21.568], [2.814, 4.301, 22.046], [8.062, 3.186, 21.76], [1.057, 5.711, 21.565], [8.089, 7.008, 18.265], [2.756, 4.47, 19.946], [1.417, 6.538, 12.656], [9.753, 3.931, 16.305], [0.285, 2.299, 17.084], [2.815, 8.118, 23.576], [0.58, 9.572, 17.144], [4.288, 10.471, 19.345], [7.606, 9.738, 17.622], [6.316, 5.678, 23.524], [0.505, 4.549, 14.83], [6.315, 8.12, 23.582], [3.9, 5.904, 16.438], [6.321, 9.553, 22.054], [8.073, 0.462, 21.57], [7.964, 0.099, 19.346], [7.22, 6.229, 14.718], [6.314, 4.305, 22.051], [3.265, 0.999, 15.788], [9.813, 2.872, 23.578], [2.815, 0.429, 23.519], [8.067, 6.968, 23.152], [2.814, 2.87, 23.576], [8.732, 5.611, 15.6], [5.493, 7.164, 19.054], [1.067, 8.438, 21.754], [9.812, 5.679, 23.52], [2.818, 9.554, 22.051], [2.291, 0.581, 18.441], [9.306, 8.921, 10.016], [7.627, 8.232, 15.04], [5.621, 6.92, 16.125], [2.994, 0.033, 10.299], [4.951, 0.644, 16.385], [0.364, 5.104, 17.522], [3.486, 4.308, 15.118], [1.901, 5.265, 13.982], [5.768, 10.132, 14.999], [0.832, 9.978, 12.217], [1.123, 2.345, 19.471], [6.014, 4.548, 14.734], [6.155, 2.102, 16.154], [10.0, 7.423, 16.8], [6.892, 2.467, 14.005]]}, "structure_after_r2SCAN": {"cell_angstrom": [10.5, 10.5, 29.0], "elements": "O O Si O O O O Si Si O O Si O O O Si O O Si Si Si O O Si O O O Si O O Si Si O O O O O Si Si O O O Si Si O O Si O O Si O O O O O O O O O Si O Si Si O O O O Si Si O O Si O Hf O Hf O Hf Hf O O Hf Hf O O O O Hf O O O O O O O Hf O Hf O Hf O Hf O O Hf O O Hf O O O Hf O Hf O O O O O Hf O O O Hf O O O O Hf Hf O Hf Hf Hf O O O Hf O O O O O Hf O Na O O Na Ta O O Ta O Na Na O O Na Na", "tags": "0111010001010011100100100000110011000100101011101110101000011010111101111122111211212222112221121111121221112222222211111211121212211212222112221111111111111111", "positions_angstrom": [[2.293, 9.936, 7.394], [7.759, 0.768, 10.387], [5.638, 8.772, 11.337], [2.864, 5.646, 10.785], [10.026, 10.475, 7.599], [9.82, 5.198, 11.952], [7.614, 9.796, 6.29], [3.198, 8.731, 6.8], [0.568, 2.601, 8.867], [3.549, 3.024, 10.69], [9.346, 1.275, 5.502], [3.062, 2.493, 12.199], [1.461, 1.271, 8.875], [9.196, 4.045, 5.634], [2.07, 3.674, 12.758], [6.568, 6.338, 9.938], [6.417, 8.953, 12.697], [6.15, 9.936, 8.446], [1.002, 10.329, 8.294], [8.264, 4.867, 11.737], [3.392, 6.002, 7.676], [3.493, 7.612, 7.953], [7.363, 5.518, 12.885], [0.441, 7.893, 6.0], [5.853, 1.203, 6.484], [0.282, 7.858, 7.641], [1.754, 5.787, 7.742], [6.083, 5.442, 6.942], [6.596, 7.938, 10.303], [2.569, 1.017, 12.2], [0.398, 6.431, 8.452], [9.341, 2.633, 6.423], [7.92, 5.572, 10.299], [4.474, 2.824, 13.083], [2.081, 8.043, 5.728], [0.166, 2.857, 7.325], [4.703, 9.292, 6.318], [2.913, 4.271, 9.9], [6.062, 10.117, 6.83], [10.09, 9.16, 5.418], [4.143, 5.607, 13.1], [6.029, 2.026, 8.945], [4.117, 6.247, 11.592], [9.2, 10.286, 6.194], [0.915, 9.519, 9.657], [1.416, 3.838, 9.455], [9.226, 1.053, 13.976], [9.614, 5.577, 7.856], [9.464, 1.21, 12.324], [4.464, 4.189, 13.946], [9.799, 2.357, 9.865], [6.267, 6.156, 8.384], [4.263, 7.89, 11.564], [4.55, 5.86, 6.475], [0.055, 0.376, 14.572], [10.116, 6.56, 5.488], [7.469, 5.895, 6.168], [5.995, 3.833, 6.945], [8.076, 2.392, 7.403], [6.32, 0.56, 9.638], [5.33, 10.289, 10.723], [9.087, 5.544, 6.279], [8.78, 1.928, 11.034], [3.85, 4.76, 8.646], [7.883, 0.103, 14.085], [9.766, 8.016, 11.922], [5.412, 5.67, 10.832], [0.024, 6.676, 11.647], [6.465, 2.39, 7.428], [7.986, 3.242, 11.58], [0.39, 6.569, 10.02], [6.898, 9.329, 14.203], [5.869, 3.975, 19.756], [5.967, 2.696, 17.815], [4.057, -0.032, 21.497], [7.549, 1.23, 23.076], [0.204, 7.186, 18.944], [0.719, 5.338, 19.182], [0.581, 9.107, 19.02], [5.795, 2.381, 23.505], [2.191, 6.44, 15.29], [7.667, 4.976, 19.273], [9.295, 3.815, 21.973], [5.723, 9.305, 19.802], [4.056, 5.218, 21.491], [9.302, -0.061, 23.45], [0.546, -0.027, 21.492], [4.051, 6.477, 23.073], [9.287, 9.512, 19.802], [7.649, 3.835, 17.572], [9.305, 7.63, 23.503], [7.552, 7.946, 21.69], [4.054, 7.944, 21.684], [7.208, 1.603, 18.942], [4.546, 1.164, 18.193], [4.05, 1.23, 23.076], [4.279, 9.172, 17.525], [4.019, 4.993, 19.384], [4.484, 4.144, 17.566], [0.976, 0.487, 16.41], [2.581, 5.887, 18.157], [0.547, 1.23, 23.074], [9.418, 4.251, 19.851], [0.546, 2.697, 21.683], [0.548, 6.481, 23.07], [2.407, 8.808, 19.914], [8.778, 2.427, 14.678], [6.007, 7.792, 17.878], [5.806, -0.061, 23.447], [4.049, 2.692, 21.681], [2.298, 5.188, 23.435], [9.302, 9.067, 21.976], [7.545, 5.223, 21.492], [2.298, 3.811, 21.97], [7.546, 2.696, 21.685], [0.54, 5.221, 21.49], [7.639, 6.706, 18.39], [2.239, 4.001, 19.871], [1.302, 6.511, 12.675], [9.416, 3.687, 16.236], [-0.053, 2.017, 16.986], [2.299, 7.628, 23.501], [0.17, 9.33, 17.098], [3.76, 10.129, 19.279], [7.086, 9.462, 17.55], [5.8, 5.188, 23.449], [0.232, 4.387, 14.79], [5.799, 7.629, 23.506], [3.608, 5.72, 16.47], [5.805, 9.063, 21.978], [7.557, -0.028, 21.494], [7.481, -0.232, 19.298], [6.99, 6.068, 14.759], [5.798, 3.814, 21.975], [2.95, 0.607, 15.743], [9.297, 2.382, 23.503], [2.299, -0.062, 23.443], [7.551, 6.478, 23.077], [2.298, 2.379, 23.501], [8.476, 5.446, 15.67], [4.96, 6.671, 19.118], [0.551, 7.947, 21.679], [9.296, 5.189, 23.445], [2.302, 9.063, 21.976], [1.884, 0.298, 18.45], [9.264, 9.01, 10.043], [7.509, 8.017, 14.867], [5.38, 6.723, 16.222], [2.919, -0.052, 10.338], [4.632, 0.231, 16.34], [0.018, 4.734, 17.509], [3.236, 4.219, 15.026], [1.631, 5.146, 13.972], [5.517, 9.776, 14.956], [0.776, 9.925, 12.345], [0.666, 2.149, 19.275], [5.799, 4.372, 14.777], [5.788, 1.736, 16.069], [9.57, 7.222, 16.768], [6.596, 2.271, 14.017]]}, "run_times": ["melt and quench of 2 cells with the learned potential PET-MAD, 64 runs (160 atoms): 1,994 to 6,026 s each on 4 vCPUs (AMD EPYC, Intel Xeon).", "r²SCAN relaxation, 127 runs (160 atoms): 106 to 1,113 s each on 16 vCPUs (AMD EPYC, Intel Xeon).", "HSE06 single point, 4 runs (160 atoms): 590 to 739 s each on 16 vCPUs (AMD EPYC, Intel Xeon)."]}